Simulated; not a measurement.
{"formula": "ZrPt5As", "space_group": "P4/mmm", "property": "orbital make-up of the electronic states", "method": {"name": "r²SCAN, with Löwdin's projections of the states", "program": "our DFT code", "known_error": "In our tests on 61 crystals, our DFT code and VASP agreed within 0.05 eV on a centre and 1 point on a share nine times in ten, but another choice of orbitals often changes a share by 10 to 60% of itself, and typically moves a centre by 0.1 eV, or by 0.3 for an early metal's d and 0.7 for a metal's p."}, "notes": ["Our DFT code projects the states on free atoms' orbitals, made orthogonal by Löwdin's method, and our own script averages over energy, so counts and shares are approximate.", "A shell's centre is the mean energy of the middle 80% of its filled states, over all its element's atoms, and its marks are the means around their 10% and 90% points. Its count includes its share of the bonds, so a formally empty shell has one too.", "Energies are from the Fermi level, and states are counted down to −12 eV, or −17 for Zr 4d, As 4s and As 4p. A shell may have gaps between its marks, so its centre is a mean and needn't be a level. Weight in a distant band can pull a mark far out, and the centre too.", "Densities of states are of both spins, and are converged to about 5%, except beside narrow peaks and in dips. Those at the Fermi level are averaged over about 0.1 eV, so beside a steep edge they take in its tail.", "The rest of the states lies in shells that aren't named, such as most elements' outer s, or in no orbital, as between the atoms. Most metals' empty p shells aren't projected on, so their neighbours' counts and shares take in part of that weight.", "These states are calculated without spin–orbit coupling, which would split Pt 5d."], "values": {"filled_shells": {"Zr 4d": {"electrons_per_atom": 2.8, "centre_eV": -4.32, "lower_mark_eV": -6.7, "upper_mark_eV": -1.8}, "Pt 5d": {"electrons_per_atom": 8.9, "centre_eV": -4.07, "lower_mark_eV": -6.3, "upper_mark_eV": -1.9}, "As 4s": {"electrons_per_atom": 1.7, "centre_eV": -12.77, "lower_mark_eV": -14.0, "upper_mark_eV": -3.7}, "As 4p": {"electrons_per_atom": 3.5, "centre_eV": -5.91, "lower_mark_eV": -8.1, "upper_mark_eV": -1.8}}, "states_at_the_fermi_level_per_eV_per_atom": 0.36, "mean_states_per_eV_per_atom_in_ranges_from_the_fermi_level": {"−1.5 to 0 eV": 0.34, "−0.3 to 0 eV": 0.37, "0 to 0.3 eV": 0.38, "0 to 1.5 eV": 0.61}, "shares_at_the_fermi_level_percent": {"Pt 5d": 57, "As 4p": 13, "Zr 4d": 8, "As 4s": 4, "the rest": 19}, "states_at_the_fermi_level_per_eV_per_atom_of_its_element": {"Zr 4d": 0.19, "Pt 5d": 0.29, "As 4s": 0.09, "As 4p": 0.33}}, "structure": {"cell": {"a": 4.029, "c": 7.173}, "sites": [["Zr", "1a", 0, 0, 0], ["Pt", "1c", 0.5, 0.5, 0], ["Pt", "4i", 0, 0.5, 0.2791], ["As", "1d", 0.5, 0.5, 0.5]], "relaxed_in": "r²SCAN", "starting_structure": "a calculated one, made by putting other elements into a structure from the Materials Project or the Crystallography Open Database and relaxing it with the learned potential PET-OMat"}, "ground_state": {"method": "r²SCAN", "program": "our DFT code", "energy_above_hull_meV_per_atom": 29, "magnetic_order": "none"}, "notes_on_the_results": {"notes": ["Within 1.5 eV of the Fermi level the density of states, per eV and atom and averaged over about 0.1 eV, is highest (0.81) at +1.10 eV. Within 1.5 eV of the Fermi level it is lowest (0.15) at −0.65 eV."]}, "run_times": {"this_property": ["Our DFT code, r²SCAN single point with density of states (7 atoms, 405 k-points, 2,304-point k-mesh for the density of states): 36 s on 4 vCPUs (AMD EPYC)."]}}